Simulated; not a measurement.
{"material": "amorphous SiO₂/largely crystalline HfO₂ with an oxide layer of 75% Y and 25% Sr", "family": "dipole layers between amorphous silica and largely crystalline hafnia", "design": {"dopant": "Sr", "codopant": "Y", "share": 75}, "added_cations_1e14_per_cm2": {"Sr": 1.81, "Y": 5.44}, "method": "Learned potentials made this structure. NEP89 quenched the two films, and PET-MAD relaxed them, and then, with every mass set to 25 u, melted the middle of the stack at 5000 K, held it at 3200 K for 4.5 ps, cooled it to 1400 K in 9 ps and then to 100 K, and relaxed it. r²SCAN at 500 eV (PAW, Γ point, dipole correction) then relaxed it for up to 12 steps, towards 0.12 eV/Å. Atoms tagged 0 stayed where the potentials put them, and those tagged 2 moved as one body. The undoped stacks' and crystalline oxides' values were calculated beforehand in the DFT code, with the same PAW files. A threshold shift is the vacuum step of a blank, which is the same stack with a layer of HfO₂, less this stack's.", "check_against_measurements": "This method missed its check: for six elements, differences between mean shifts were 0.32 V off, where 0.25 was allowed and predicting no change gives 0.44. That supports a large change's direction, and not its size. The other quantities are unchecked. Measured with Sr alone, in other stacks: the most negative of five caps of unknown dose (Kirsch et al., Applied Physics Letters, 2008), whose shifts were 0.25 to 0.6 V in size (Sivasubramani et al., VLSI Symposium 2007). Measured with Y alone, in other stacks: −0.14 V for 0.1 nm of its oxide, and −0.22 V for 0.7 nm (Zheng et al., IEEE Transactions on Electron Devices, 2022).", "limits": "There is no silicon channel, gate metal or fixed charge, and the layer was put at the interface by hand. The potentials have no explicit long-range electrostatics. PET-MAD's energies favour large dipoles more than r²SCAN's do, so it probably exaggerates differences between layers. The slab's free faces can set its gap. The melt's height is fixed by an assumed volume for each oxide, which the added thickness mostly repeats.", "note": "This is one small glass. Its step scatters from glass to glass by 0.6 to 1.2 V, depending on the layer, so only the mean of many is a prediction. A state's shares are as the DFT code divides it among the atoms, and another division would give other shares.", "zero_of_the_shifts": "The blank only adds HfO₂ to HfO₂, which should shift nothing, yet its vacuum step lies 0.26 ± 0.05 V from that of the stack with no layer, for an unknown cause. So the zero of these shifts is unsure by about that much, and those from the blank were mostly more negative than the measured ones.", "threshold_shift_of_all_cells_V": {"mean": -0.587, "standard_error": 0.08, "cells": 128, "mean_from_the_stack_with_no_layer": -0.322}, "r2SCAN": {"vacuum_step_hafnia_less_silica_eV": 0.212, "slab_gap_eV": 3.477, "highest_filled_state_shares": {"O": 0.95, "Si": 0.0, "Hf": 0.04, "Y": 0.01, "Sr": 0.0}, "lowest_empty_state_shares": {"O": 0.6, "Si": 0.38, "Hf": 0.0, "Y": 0.02, "Sr": 0.0}, "threshold_shift_V": -1.835, "largest_force_left_eV_per_angstrom": 0.101, "dopants": {"Sr": {"effective_coordination_number": 6.26, "oxygen_bond_angstrom": 2.571, "share_of_its_oxygens_on_Si": 0.31, "share_of_its_oxygens_on_Hf": 0.69}, "Y": {"effective_coordination_number": 5.36, "oxygen_bond_angstrom": 2.253, "share_of_its_oxygens_on_Si": 0.48, "share_of_its_oxygens_on_Hf": 0.57}}, "Si_O_Si_bridges": 41, "oxygens_on_one_Si": 13, "O_O_bonds": 0}, "structure_from_the_learned_potentials": {"cell_angstrom": [10.5, 10.5, 29.0], "elements": "O Si O Si O O O Si Si Si Si O O O O O O O Si O O O O O O O O Si Si O O O Si Si Si Si O O O O O Si O Si Si O O Si O O O Si Si Si O O Si O O O O O O O O O O Si Si O O Si O O O O Hf O Hf O Hf O O O O O O O Hf O O O O Hf O Hf Hf Hf Hf Hf O O O O O O O O Hf Hf O O O O O O O O Hf Hf O O Hf O Hf O O Hf O Hf O Hf O O Hf O Hf O Hf Hf O Hf O O O O O Y O Y O O Y O O O Sr Sr O Y O Y Y", "tags": "1110001101110111100011001101110100101100111100011110000000010000010000011221121111111212211212212211222212111121112221121222222221121121221211221111111111111111111", "positions_angstrom": [[9.039, 7.748, 11.968], [4.701, 5.225, 12.395], [6.172, 2.795, 9.335], [8.991, 2.382, 6.258], [5.299, 9.043, 7.157], [9.316, 6.219, 5.172], [1.882, 7.376, 14.328], [8.619, 1.319, 11.644], [4.609, 7.704, 7.74], [2.183, 5.785, 10.997], [5.881, 4.286, 9.924], [0.174, 3.324, 15.864], [9.418, 9.768, 7.519], [2.102, 4.81, 14.838], [7.086, 5.278, 9.586], [2.862, 7.192, 10.595], [4.517, 4.986, 9.347], [3.86, 3.095, 8.045], [1.38, 1.75, 6.617], [6.755, 5.609, 5.164], [3.098, 5.05, 12.111], [4.887, 7.817, 9.311], [10.026, 8.776, 5.171], [5.055, 3.831, 5.905], [5.071, 4.881, 13.904], [8.336, 1.471, 10.049], [8.08, 2.36, 7.612], [4.367, 7.784, 10.852], [10.024, 7.108, 10.863], [10.329, 9.641, 13.316], [10.437, 7.407, 7.37], [7.887, 2.482, 12.529], [5.292, 5.45, 5.838], [2.692, 6.386, 6.189], [2.713, 0.964, 9.264], [8.342, 5.941, 8.798], [4.528, 9.164, 11.604], [9.513, 5.852, 9.909], [0.071, 2.704, 6.53], [8.96, 0.892, 5.553], [2.036, 4.672, 9.757], [1.04, 6.106, 14.812], [0.749, 6.276, 11.554], [1.625, 3.258, 15.122], [9.948, 10.167, 6.021], [8.339, 5.241, 7.357], [8.464, 3.611, 5.339], [7.305, 1.716, 8.864], [10.157, 1.653, 11.959], [1.364, 2.501, 13.735], [2.412, 1.0, 10.758], [4.161, 2.634, 6.523], [5.199, 0.071, 7.672], [8.218, 5.172, 5.738], [0.951, 0.298, 6.019], [2.693, 2.35, 5.851], [10.4, 7.28, 5.739], [2.547, 5.174, 7.282], [3.906, 0.121, 8.65], [10.378, 8.362, 9.805], [8.208, 7.57, 8.638], [5.4, 6.366, 7.205], [3.919, 6.022, 5.155], [6.625, 0.3, 8.38], [1.715, 1.569, 8.18], [5.588, 4.124, 11.524], [4.995, 1.237, 6.546], [9.597, 8.398, 8.369], [3.162, 4.442, 8.61], [3.12, 7.67, 7.083], [1.366, 6.71, 5.337], [8.872, 9.115, 12.94], [5.405, 4.668, 18.2], [1.844, 9.725, 23.841], [1.844, 6.227, 23.845], [10.388, 4.704, 18.135], [4.1, 4.693, 19.723], [1.842, 2.724, 23.842], [8.954, 0.802, 19.443], [0.321, 6.235, 20.178], [4.193, 0.771, 19.692], [2.609, 4.403, 18.377], [3.078, 9.42, 19.496], [5.532, 6.183, 20.229], [5.069, 0.947, 17.923], [4.249, 4.477, 21.832], [7.955, 2.637, 19.826], [9.498, 4.482, 21.831], [2.994, 7.976, 23.417], [2.901, 7.079, 16.975], [0.13, 9.773, 20.24], [9.502, 7.975, 21.832], [2.91, 10.224, 14.202], [2.991, 0.975, 23.414], [6.769, 0.978, 22.028], [1.484, 6.263, 18.289], [0.408, 9.725, 22.312], [5.659, 6.226, 22.316], [4.484, 7.998, 19.676], [9.576, 7.959, 19.766], [9.495, 0.981, 21.829], [1.524, 4.477, 22.027], [9.535, 9.729, 23.78], [9.533, 2.729, 23.782], [8.3, 9.36, 19.15], [9.536, 6.227, 23.787], [2.698, 2.624, 16.129], [3.056, 6.503, 19.67], [2.971, 8.599, 15.548], [9.189, 4.283, 19.746], [6.773, 4.478, 22.026], [8.014, 6.644, 16.785], [0.104, 2.848, 20.112], [2.388, 10.02, 16.79], [4.245, 0.976, 21.832], [7.096, 6.226, 23.845], [4.286, 9.728, 23.789], [0.506, 8.115, 18.307], [6.474, 2.583, 18.084], [8.24, 0.977, 23.413], [5.501, 1.119, 14.066], [4.286, 6.224, 23.785], [8.245, 7.976, 23.416], [1.528, 7.976, 22.026], [2.991, 4.474, 23.416], [7.092, 2.729, 23.843], [6.776, 7.975, 22.028], [5.655, 2.728, 22.315], [7.094, 9.725, 23.842], [1.403, 10.003, 18.536], [8.278, 6.274, 19.719], [5.656, 9.726, 22.316], [8.227, 3.924, 14.929], [5.083, 2.715, 19.972], [0.406, 2.727, 22.312], [7.743, 1.094, 17.806], [8.243, 4.477, 23.415], [1.52, 0.976, 22.025], [9.199, 5.04, 16.328], [0.408, 6.228, 22.316], [2.393, 1.32, 19.064], [6.853, 6.112, 18.353], [4.25, 7.982, 21.834], [4.282, 2.726, 23.784], [5.717, 7.746, 18.108], [10.426, 0.858, 18.093], [8.095, 10.31, 12.019], [1.115, 2.773, 18.065], [10.192, 5.519, 14.12], [5.693, 9.637, 13.389], [7.736, 8.914, 14.08], [0.467, 6.238, 16.341], [4.188, 0.994, 15.85], [7.921, 4.247, 17.855], [5.482, 9.732, 20.25], [5.142, 6.683, 11.817], [4.14, 4.959, 16.174], [7.214, 9.229, 16.786], [4.931, 9.058, 15.426], [1.452, 0.45, 12.785], [5.692, 2.855, 16.203], [9.762, 3.439, 13.442], [6.4, 3.079, 14.104]]}, "structure_after_r2SCAN": {"cell_angstrom": [10.5, 10.5, 29.0], "elements": "O Si O Si O O O Si Si Si Si O O O O O O O Si O O O O O O O O Si Si O O O Si Si Si Si O O O O O Si O Si Si O O Si O O O Si Si Si O O Si O O O O O O O O O O Si Si O O Si O O O O Hf O Hf O Hf O O O O O O O Hf O O O O Hf O Hf Hf Hf Hf Hf O O O O O O O O Hf Hf O O O O O O O O Hf Hf O O Hf O Hf O O Hf O Hf O Hf O O Hf O Hf O Hf Hf O Hf O O O O O Y O Y O O Y O O O Sr Sr O Y O Y Y", "tags": "1110001101110111100011001101110100101100111100011110000000010000010000011221121111111212211212212211222212111121112221121222222221121121221211221111111111111111111", "positions_angstrom": [[8.989, 7.573, 11.898], [4.751, 5.194, 12.407], [6.207, 2.79, 9.33], [8.991, 2.382, 6.258], [5.299, 9.043, 7.157], [9.316, 6.219, 5.172], [2.065, 7.078, 14.211], [8.663, 1.124, 11.607], [4.609, 7.704, 7.74], [2.217, 5.743, 10.997], [5.896, 4.28, 9.906], [0.312, 3.04, 15.75], [9.418, 9.768, 7.519], [2.264, 4.508, 14.747], [7.092, 5.29, 9.586], [2.893, 7.137, 10.55], [4.527, 4.972, 9.336], [3.86, 3.095, 8.045], [1.38, 1.75, 6.617], [6.755, 5.609, 5.164], [3.152, 5.006, 12.089], [4.924, 7.767, 9.297], [10.026, 8.776, 5.171], [5.055, 3.831, 5.905], [5.168, 4.797, 13.888], [8.369, 1.388, 10.022], [8.08, 2.36, 7.612], [4.382, 7.753, 10.828], [10.047, 7.035, 10.822], [10.328, 9.385, 13.282], [10.437, 7.407, 7.37], [7.946, 2.271, 12.513], [5.292, 5.45, 5.838], [2.692, 6.386, 6.189], [2.66, 0.876, 9.262], [8.342, 5.941, 8.798], [4.513, 9.173, 11.485], [9.576, 5.807, 9.819], [0.071, 2.704, 6.53], [8.96, 0.892, 5.553], [2.043, 4.632, 9.76], [1.212, 5.814, 14.694], [0.786, 6.256, 11.518], [1.773, 2.965, 15.025], [9.948, 10.167, 6.021], [8.339, 5.241, 7.357], [8.464, 3.611, 5.339], [7.326, 1.698, 8.871], [10.208, 1.38, 11.94], [1.512, 2.183, 13.654], [2.317, 0.811, 10.737], [4.161, 2.634, 6.523], [5.199, 0.071, 7.672], [8.218, 5.172, 5.738], [0.951, 0.298, 6.019], [2.693, 2.35, 5.851], [10.4, 7.28, 5.739], [2.547, 5.174, 7.282], [3.906, 0.121, 8.65], [10.387, 8.336, 9.8], [8.208, 7.57, 8.638], [5.4, 6.366, 7.205], [3.919, 6.022, 5.155], [6.625, 0.3, 8.38], [1.715, 1.569, 8.18], [5.628, 4.121, 11.499], [4.995, 1.237, 6.546], [9.597, 8.398, 8.369], [3.162, 4.442, 8.61], [3.12, 7.67, 7.083], [1.366, 6.71, 5.337], [8.849, 8.927, 12.886], [5.595, 4.434, 18.122], [2.063, 9.484, 23.746], [2.064, 5.986, 23.75], [10.577, 4.451, 18.039], [4.298, 4.46, 19.638], [2.061, 2.483, 23.747], [9.171, 0.565, 19.358], [0.533, 5.99, 20.075], [4.396, 0.52, 19.611], [2.801, 4.146, 18.3], [3.293, 9.172, 19.363], [5.745, 5.946, 20.133], [5.298, 0.675, 17.854], [4.468, 4.236, 21.737], [8.161, 2.402, 19.75], [9.717, 4.241, 21.736], [3.214, 7.734, 23.322], [3.079, 6.811, 16.87], [0.347, 9.533, 20.14], [9.721, 7.733, 21.737], [3.103, 9.875, 14.029], [3.21, 0.734, 23.319], [6.989, 0.736, 21.933], [1.663, 6.005, 18.208], [0.628, 9.484, 22.217], [5.878, 5.985, 22.221], [4.697, 7.761, 19.589], [9.779, 7.722, 19.675], [9.714, 0.74, 21.734], [1.743, 4.236, 21.932], [9.754, 9.488, 23.685], [9.752, 2.488, 23.686], [8.517, 9.125, 19.054], [9.756, 5.985, 23.692], [2.835, 2.344, 16.05], [3.267, 6.263, 19.55], [3.128, 8.324, 15.469], [9.392, 4.041, 19.668], [6.993, 4.237, 21.931], [8.208, 6.404, 16.698], [0.311, 2.604, 20.012], [2.512, 9.772, 16.647], [4.464, 0.735, 21.736], [7.315, 5.985, 23.75], [4.505, 9.486, 23.694], [0.704, 7.86, 18.208], [6.667, 2.341, 18.029], [8.46, 0.736, 23.318], [5.576, 0.952, 14.027], [4.505, 5.983, 23.69], [8.464, 7.735, 23.321], [1.748, 7.735, 21.931], [3.21, 4.233, 23.321], [7.312, 2.487, 23.748], [6.995, 7.734, 21.932], [5.874, 2.487, 22.22], [7.314, 9.484, 23.747], [1.599, 9.755, 18.439], [8.491, 6.041, 19.62], [5.876, 9.484, 22.222], [8.336, 3.701, 14.886], [5.301, 2.467, 19.872], [0.625, 2.486, 22.218], [7.955, 0.876, 17.725], [8.462, 4.236, 23.32], [1.739, 0.735, 21.93], [9.358, 4.798, 16.26], [0.627, 5.986, 22.221], [2.611, 1.064, 18.932], [7.045, 5.874, 18.273], [4.47, 7.741, 21.74], [4.502, 2.485, 23.689], [5.917, 7.504, 18.013], [10.626, 0.612, 17.996], [8.13, 10.112, 11.916], [1.303, 2.518, 17.974], [10.385, 5.218, 13.975], [5.63, 9.474, 13.345], [7.706, 8.743, 14.006], [0.639, 5.965, 16.221], [4.346, 0.735, 15.848], [8.105, 4.014, 17.785], [5.692, 9.488, 20.154], [5.138, 6.691, 11.86], [4.257, 4.691, 16.154], [7.371, 9.008, 16.697], [5.062, 8.875, 15.424], [1.517, 0.132, 12.766], [5.837, 2.628, 16.159], [9.867, 3.129, 13.449], [6.476, 2.92, 14.07]]}, "run_times": ["melt and quench of 2 cells with the learned potential PET-MAD, 64 runs (163 atoms): 2,223 to 6,086 s each on 4 vCPUs (AMD EPYC, Intel Xeon).", "r²SCAN relaxation, 128 runs (163 atoms): 107 to 1,267 s each on 16 vCPUs (AMD EPYC, Intel Xeon).", "HSE06 single point, 4 runs (163 atoms): 440 to 743 s each on 16 vCPUs (AMD EPYC)."]}